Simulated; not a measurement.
{"formula": "Zn2P2S6", "space_group": "C2/m", "property": "point defect", "of": {"defect": "Br on S's site", "site": ["S", "8j", 0.2474, 0.3345, 0.2474]}, "method": {"name": "r²SCAN+rVV10 supercell at one k-point, searched from several starting structures in PBEsol, corrected for its size, and set against HSE06's band edges", "program": "VASP 6.6.1, with our DFT code for the band edges and the permittivity, and pydefect 0.10.1 for the correction"}, "notes": ["Charges from +1 to −1 were calculated, in a supercell of 50 atoms whose images lie 10.2 Å apart. There, at one mean-value k-point, away from Γ, VASP relaxed eleven defect structures with PBEsol, and then, with r²SCAN+rVV10, the best at each charge that the defect held. A relaxation stops, often at its first step in the second functional, once it is predicted to gain under 4 meV more in the first or 8 meV in the second, and that gain is counted. One that runs out of steps may have up to 50 meV left. The size correction (after Kumagai and Oba) uses a static permittivity of 5.0 to 18.0 by axis. Of two sites it is on the one that is lowest at a charge of +1, by 0.03 eV in PBEsol. Its other charges were started only there, and on another site its levels may differ.", "Br₂ is taken as no richer than at 1000 K and 1 bar, and all else is at 0 K.", "The remaining notes are on the crystal's structure and ground state.", "The gap in r²SCAN+rVV10 is typically 20 to 30% too narrow, by our tests."], "caution": "Some of these results are doubtful; see the notes after them.", "values": {"host_band_gap_eV": 3.18, "stable_charges": [1, -1], "further_charges_may_be_stable": true, "transition_levels": [{"charges": "+1/-1", "above_valence_band_eV": 1.79, "below_conduction_band_eV": 1.39}], "formation_energy_with_fermi_level_at_valence_band_top_eV": {"+1": 0.0, "0": 1.89, "-1": 3.58}, "formation_energy_with_fermi_level_in_mid_gap_eV": 1.59, "growth_for_these_energies": {"favours_the_defect": "most", "chemical_potentials_from_elements_at_0_K_eV": {"Br": -1.08, "S": -0.35}, "in_equilibrium_with": ["Br₂ gas at 1000 K and 1 bar", "elemental P", "solid ZnS from the Materials Project"]}, "capture_of_a_carrier": {"charge_before": -1, "captures": "hole", "zero_phonon_line_eV": 1.69, "relaxation_energy_eV": 0.67, "mean_phonon_energy_meV": 24, "huang_rhys_factor": 27.8, "classical_barrier_to_nonradiative_capture_eV": 0.38, "emission_peak_if_radiative_eV": 1.02, "emission_width_at_300_K_eV": 0.46}}, "structure": {"cell": {"a": 5.946, "b": 10.297, "c": 6.758, "beta": 106.93}, "sites": [["Zn", "4g", 0, 0.1674, 0], ["P", "4i", 0.4434, 0, 0.8303], ["S", "4i", 0.2505, 0, 0.2462], ["S", "8j", 0.2474, 0.3345, 0.2474]], "relaxed_in": "r²SCAN+rVV10", "starting_structure": "a calculated one from the Materials Project"}, "ground_state": {"method": "r²SCAN+rVV10", "program": "our DFT code", "energy_above_hull_meV_per_atom": 0, "magnetic_order": "none"}, "notes_on_the_results": {"notes": ["Aligned by the mean electrostatic potential, HSE06's valence-band top lies 0.43 eV below r²SCAN+rVV10's, and its conduction-band bottom 0.21 eV above r²SCAN+rVV10's, whose gap is 2.54 eV with the supercell's settings. Unless it is said below, a deep level stays put while those edges move, so its depth changes by that edge's shift.", "The level (+1/−1) takes more than one electron at once, but there the charge 0 lies 0.09 eV higher, so near that a negative U isn't shown.", "At a charge of +1, it has 1 P at 2.22 Å, where S had 1 P at 2.03 Å, and lies 0.4 Å off the site. At a charge of −1, it has 2 Zn at 2.51 to 2.56 Å and 1 P at 2.88 Å, where S had 1 P at 2.03 Å and 2 Zn at 2.55 Å, and lies 0.7 Å off the site.", "At a charge of −1 the defect can capture a hole from the valence-band top, which frees 1.69 eV. The atoms then move, by 4.6 amu^½ Å in mass-weighted distance, and give 0.67 eV to phonons, so the emission peaks at 1.02 eV. Of that relaxation, 0.14 eV is the correction for the cell's size, mostly for the ions' polarisation beyond it. The motion and its forces are only those within the cell. By the forces that set off that motion, the phonons' mean energy is 24 meV, and so the Huang–Rhys factor is 28. That makes the band 0.30 eV wide at half its height in the cold, and 0.46 eV at 300 K. The two states' parabolas cross 0.38 eV up, which is the classical barrier to capture without light. Any error in HSE06's gap passes into these energies. This capture is at the level (0/−1), 1.69 eV above the valence-band top and 1.49 eV below the conduction-band bottom. That isn't among the levels above, since the state at a charge of 0 misses being stable by 0.09 eV where it comes nearest. In that state, with one unpaired electron and 66% of the atoms' spin on one P and one Br, it has 1 P at 2.61 Å and 2 Zn at 2.66 to 2.71 Å, where S had 1 P at 2.03 Å and 2 Zn at 2.55 Å, and lies 0.4 Å off the site. Stiff modes rule the phonons' mean energy, so the Huang–Rhys factor is a lower bound. In our tests in GaN, this method's emission peaks were 0.15 to 0.9 eV too low.", "At a charge of −1 at least one starting structure didn't settle, or rearranged the whole cell, and is left out.", "Only the nearest neighbours are listed, so longer bonds may be left out. HSE06 often makes so wide a gap too narrow, by a few tenths of an eV or, in the widest, by over 2 eV, so levels may lie further from one edge or both than is given, and one just inside the true gap may be missed. The edges' error also passes into the formation energies of charged states, and of those with a shallow or localised carrier."], "on_the_method": {"known_error": "Twenty donors' levels were 0.15 eV from measured ones on average, but the seven deeper than 0.1 eV were 0.4 off and the worst 1.4; formation energies were 0.5 eV off for Schottky and Frenkel pairs, nearly all in halides, and a like calculation of neutral oxygen vacancies was 0.8 eV off."}}, "run_times": {"this_property": ["Our DFT code, r²SCAN single point, 2 runs (10 atoms): 4 s (48 k-points) and 12 s (192 k-points) on 4 vCPUs.", "Our DFT code, r²SCAN single point with band energies, 3 runs (10 atoms, 48 k-points): from 10 s (bands at 54 k-points) to 14 s (bands at 119 k-points) on 4 vCPUs, summing to 37 s.", "Our DFT code, HSE06 single point with band energies (10 atoms, 48 k-points, bands at 6 k-points): 75 s on 16 vCPUs (AMD EPYC).", "Our DFT code, r²SCAN single point with band energies (10 atoms, 100 k-points, bands at 4 k-points): 10 s on 4 vCPUs (AMD EPYC).", "Our DFT code, r²SCAN DFPT Γ-point phonons, permittivity and Born charges with their ground state (10 atoms, 84 k-points, further k-points of its own for the field's response): 5 s on one H100 GPU.", "pydefect, finite-size charge corrections, 11 runs: 2 to 4 s each on 4 vCPUs (AMD EPYC), summing to 32 s.", "Its runs, timed or not, include those on the perfect crystal, and any on an element, but not those behind its hull of competing phases."]}}